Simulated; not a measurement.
{"formula": "Li3NbO4", "space_group": "I-43m", "property": "Raman spectrum", "method": {"name": "harmonic modes at Γ, from force constants, Born charges and Raman tensors by perturbation theory in r²SCAN, with Placzek's formula for a powder's areas at 532 nm and 300 K, off resonance", "program": "The DFT code, with our own scripts for the modes, their symmetries and their areas", "known_error": "In our tests on 40 insulators, half of 110 measured Raman lines were met within 1.4%, and nine in ten within 7%; the line of largest area was the one that is measured strongest in 8 of 10 crystals (whose spectra we took from memory), and no efficiency was set against a measured one."}, "notes": ["Strongest means of largest area. Widths aren't calculated, and a narrow line may stand taller.", "Polar modes are given at their transverse frequencies, with only the Raman area that is scattered near those. Their longitudinal and oblique waves scatter at other frequencies, and are left out of the lines, the total and the shares.", "Stability away from Γ wasn't calculated.", "The remaining notes are on the crystal's structure and ground state.", "In a wide-gap oxide of Ti, V, Nb, Ta, Mo or W, the gap in r²SCAN is typically 0 to 15% below the measured edge of absorption, by our tests."], "values": {"lines_allowed_by_symmetry": 27, "strongest_line_cm-1": 827, "strongest_line_percent_of_area": 36, "strongest_line_efficiency_1e-9_per_cm_per_sr": 240, "total_efficiency_1e-9_per_cm_per_sr": 670, "lines": [{"frequency_cm-1": 145, "symmetry": "E", "area_percent_of_strongest": 26, "kinetic_energy_and_motion": "Nb 81%; bends Nb₄O₁₆ groups"}, {"frequency_cm-1": 258, "symmetry": "T2", "area_percent_of_strongest": "<1", "kinetic_energy_and_motion": "Li 53%, O 29%, Nb 19%"}, {"frequency_cm-1": 311, "symmetry": "T2", "area_percent_of_strongest": 21, "kinetic_energy_and_motion": "O 50%, Li 45%"}, {"frequency_cm-1": 337, "symmetry": "T2", "area_percent_of_strongest": 26, "kinetic_energy_and_motion": "O 77%, Li 22%; bends Nb₄O₁₆ groups"}, {"frequency_cm-1": 366, "symmetry": "A1", "area_percent_of_strongest": 14, "kinetic_energy_and_motion": "Li 69%, O 29%"}, {"frequency_cm-1": 454, "symmetry": "E", "area_percent_of_strongest": 8, "kinetic_energy_and_motion": "Li 70%, O 28%"}, {"frequency_cm-1": 569, "symmetry": "T2", "area_percent_of_strongest": 9, "kinetic_energy_and_motion": "O 51%, Li 35%; stretches Nb–O"}, {"frequency_cm-1": 752, "symmetry": "E", "area_percent_of_strongest": 26, "kinetic_energy_and_motion": "O 80%; stretches Nb–O antisymmetrically"}, {"frequency_cm-1": 827, "symmetry": "A1", "area_percent_of_strongest": 100, "kinetic_energy_and_motion": "O 92%; stretches Nb–O symmetrically"}], "other_lines_cm-1": [186, 264, 269, 302, 311, 318, 320, 355, 376, 379, 397, 431, 473, 487], "optical_modes_by_where_symmetry_allows_them": {"Raman": "6A1 + 8E", "Raman and infrared": "13T2", "neither Raman nor infrared": "2A2 + 10T1"}, "mean_electronic_permittivity": 3.7}, "structure": {"cell": {"a": 8.397}, "sites": [["Li", "24g", 0.121, 0.121, 0.3938], ["Nb", "8c", 0.3594, 0.3594, 0.3594], ["O", "8c", 0.1134, 0.1134, 0.1134], ["O", "24g", 0.1229, 0.1229, 0.6373]], "relaxed_in": "r²SCAN", "starting_structure": "a measured one from the Crystallography Open Database"}, "ground_state": {"method": "r²SCAN", "program": "dft", "energy_above_hull_meV_per_atom": 0, "magnetic_order": "none"}, "notes_on_the_results": {"notes": ["Of the 27 lines, 9 are described in full, and 4 of the highest aren't listed at all. What is described has about 83% of the area, and takes in the 8 strongest."]}, "run_times": {"this_property": ["r²SCAN DFPT Γ-point phonons, permittivity and Born charges with their ground state (32 atoms, 32 k-points): 5.3 min on 16 vCPUs (Intel Xeon).", "r²SCAN DFPT Raman tensors and χ⁽²⁾ with their ground state (32 atoms, 3×3×3 k-mesh): 17 min on 16 vCPUs (AMD EPYC).", "Together these used 6.0 vCPU-hours."]}}